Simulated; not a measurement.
{"formula": "Sc7SiS5", "space_group": "Cmcm", "property": "pair of antisites", "of": {"defect": "Sc and Si on each other's sites", "charge": 0}, "method": {"name": "r²SCAN supercell, relaxed in a fixed cell", "program": "dft", "known_error": "It wasn't checked against measurement; in our tests larger cells changed it by up to 0.52 eV, and may change it by more where the two atoms aren't neighbours or leave their sites."}, "notes": ["Two nearby atoms of unlike elements, from among Sc and Si, were exchanged in a supercell of 78 atoms that repeats every 8.2 Å, and all atoms were relaxed in the fixed cell.", "An element's sites are numbered in the order in which the structure lists them."], "values": {"energy_to_exchange_two_nearby_atoms_eV": 4.63}, "structure": {"cell": {"a": 3.694, "b": 12.069, "c": 21.541}, "sites": [["Sc", "4c", 0, 0.4659, 0.25], ["Sc", "8f", 0, 0.0952, 0.6174], ["Sc", "8f", 0, 0.1854, 0.1787], ["Sc", "8f", 0, 0.3616, 0.5372], ["Si", "4c", 0, 0.8052, 0.25], ["S", "4a", 0, 0, 0], ["S", "8f", 0, 0.2752, 0.0725], ["S", "8f", 0, 0.4521, 0.6432]], "relaxed_in": "r²SCAN", "starting_structure": "a calculated one from the Alexandria database"}, "ground_state": {"method": "r²SCAN", "program": "dft", "energy_above_hull_meV_per_atom": 15, "magnetic_order": "none"}, "notes_on_the_results": {"notes": ["The cheapest pair that stays exchanged is Sc3–Si (2.80 Å), whose exchange takes 4.63 eV.", "The mean distance to the atoms that were nearest to each site goes from 2.67 to 2.99 Å with Si on Sc3's site (1 Sc, 1 Si and 3 S, which end at 2.28 to 3.88 Å) and from 2.76 to 2.93 Å with Sc on Si's site (5 Sc and 1 Si, which end at 2.60 to 3.17 Å). Those atoms are each site's nearest before the swap, and needn't be so afterwards. The distances that shorten by 0.4 Å or more, to under 3.6 Å, are 1 Sc–Si from 3.10 to 2.67 Å, 1 Sc–Sc from 4.09 to 3.26 Å, 1 Sc–Si from 3.49 to 2.71 Å, 1 Sc–Si from 3.69 to 2.80 Å, 1 Si–Si from 2.80 to 2.28 Å, 1 Sc–Si from 3.72 to 2.98 Å and 1 more, which may include new bonds. In all, 2 Si and 1 Sc move by 0.7 to 1.2 Å.", "It has a moment of 1.50 μB.", "A learned potential (PET-OMat) gave DFT its first guesses, and found no other low minimum by pushing the atoms around this pair, leaving aside any in which it goes back. Also relaxed: Sc2–Si (3.10 Å), 0.97 eV higher; Sc1–Si (4.09 Å) from its first guess, 1.23 eV higher; Sc1–Si (4.09 Å) from a pushed guess, 1.35 eV higher. Part of that comparison is only on the relaxation's coarser k-points. Sc1–Si (2.68 Å) doesn't count, since on relaxing one of the two atoms goes back to its own site. But the exchange of Sc1–Si (2.68 Å) then leaves another defect, with an atom of Si 2.3 Å from the nearest Si site. That takes only about 3.6 eV, on the relaxation's k-points and with no further check, so the crystal may disorder more easily than its swap suggests. A further pair was relaxed only with that potential, which puts Sc4–Si (5.01 Å) higher, though it can misrank them."]}, "run_times": {"this_property": ["The learned potential PET-OMat, relaxations of a supercell with an antisite pair, 2 runs (78 atoms): 48 s (1 defect position) and 90 s (4 defect positions) on 16 vCPUs (AMD EPYC).", "r²SCAN relaxation in a fixed cell, 14 runs (78 atoms, 16 k-points): from 66 s (7 steps) to 11 min (spin-polarised, 4 steps) on 16 vCPUs, summing to 43 min.", "r²SCAN single point, 19 runs: from 66 s (26 atoms, 288 k-points) to 22 min (78 atoms, 96 k-points, spin-polarised) on 16 vCPUs, summing to 1.9 h.", "r²SCAN single point (26 atoms, 48 k-points): 13 s on 4 vCPUs (Intel Xeon 6975P-C).", "Together these used 42 vCPU-hours.", "Its runs, timed or not, include those on the perfect crystal."]}}